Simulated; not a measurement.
{"series": "Responses to fields and strains: HfO2 with 2 X on cation sites and 1 anion vacancy, in a cell of 32 formula units, with the dopants in quasi-random arrangement 3, stress-free", "what_changes": "the element X", "about": "These values are gathered from the members' own records, and the series may have further members that aren't given here. A pair of members is compared in the methods that have both. The methods disagree on it if two put it in opposite orders, each by more than any stated margin, and it's otherwise too close to tell if one is within that margin. Signs are counted likewise. A percentage is null where the mean size is within the margin. Agreement between methods doesn't show that they're right.", "quantities": [{"quantity": "the polar phase's mean static permittivity", "methods_and_checks": ["DFT, for one domain at 0 K, from structures that the learned potential PET-MAD proposed. Each functional has its own relaxations. Against measurements, the static permittivity of stress-free cells in r²SCAN+rVV10 had errors of −31 to +145% (8 values) in HfO2 and its alloys and −11 to +27% (6 values) in ZrO2 and its alloys."], "members": [{"member": "Al", "r²SCAN+rVV10": 21.8, "r²SCAN": 22.4, "PBEsol": 23.1, "LDA": 21.8, "HSE06": 21.7}, {"member": "Y", "r²SCAN+rVV10": 20.9, "r²SCAN": 21.5, "PBEsol": 22.2, "LDA": 21.1, "HSE06": 20.8}, {"member": "La", "r²SCAN+rVV10": 24.4, "r²SCAN": 25.8, "PBEsol": 26.5, "LDA": 25.7, "HSE06": 26.1}], "agreement": {"margin": 0.2, "all methods": {"on_each_member's_sign": {"agree": 3, "disagree": 0}, "on_each_pair's_order": {"agree": 3, "disagree": 0}}, "r²SCAN against r²SCAN+rVV10": {"on_each_member's_sign": {"agree": 3, "disagree": 0}, "on_each_pair's_order": {"agree": 3, "disagree": 0}, "mean_difference": 0.867, "mean_absolute_difference_as_percent_of_the_mean_size": 3.9, "mean_absolute_difference_in_changes_between_members_as_percent_of_their_mean_size": 22.9}, "PBEsol against r²SCAN+rVV10": {"on_each_member's_sign": {"agree": 3, "disagree": 0}, "on_each_pair's_order": {"agree": 3, "disagree": 0}, "mean_difference": 1.57, "mean_absolute_difference_as_percent_of_the_mean_size": 7.0, "mean_absolute_difference_in_changes_between_members_as_percent_of_their_mean_size": 22.9}, "LDA against r²SCAN+rVV10": {"on_each_member's_sign": {"agree": 3, "disagree": 0}, "on_each_pair's_order": {"agree": 3, "disagree": 0}, "mean_difference": 0.5, "mean_absolute_difference_as_percent_of_the_mean_size": 2.2, "mean_absolute_difference_in_changes_between_members_as_percent_of_their_mean_size": 37.1}, "HSE06 against r²SCAN+rVV10": {"on_each_member's_sign": {"agree": 3, "disagree": 0}, "on_each_pair's_order": {"agree": 3, "disagree": 0}, "mean_difference": 0.5, "mean_absolute_difference_as_percent_of_the_mean_size": 2.8, "mean_absolute_difference_in_changes_between_members_as_percent_of_their_mean_size": 51.4}}}, {"quantity": "the polar phase's e33, in C/m²", "methods_and_checks": ["DFT, for one domain at 0 K, from structures that the learned potential PET-MAD proposed. Each functional has its own relaxations. Signs are for an axis along the polarisation, as counted from the fluorite structure. This quantity wasn't checked against measurements in HfO2 or ZrO2."], "members": [{"member": "Al", "r²SCAN+rVV10": -1.69, "r²SCAN": -1.55, "PBEsol": -1.62, "LDA": -1.55, "HSE06": -1.56}, {"member": "Y", "r²SCAN+rVV10": -1.19, "r²SCAN": -1.06, "PBEsol": -1.13, "LDA": -1.26, "HSE06": -1.06}, {"member": "La", "r²SCAN+rVV10": -2.42, "r²SCAN": -2.45, "PBEsol": -2.57, "LDA": -3.04, "HSE06": -2.71}], "agreement": {"margin": 0.015, "all methods": {"on_each_member's_sign": {"agree": 3, "disagree": 0}, "on_each_pair's_order": {"agree": 3, "disagree": 0}}, "r²SCAN against r²SCAN+rVV10": {"on_each_member's_sign": {"agree": 3, "disagree": 0}, "on_each_pair's_order": {"agree": 3, "disagree": 0}, "mean_difference": 0.08, "mean_absolute_difference_as_percent_of_the_mean_size": 5.7, "mean_absolute_difference_in_changes_between_members_as_percent_of_their_mean_size": 13.8}, "PBEsol against r²SCAN+rVV10": {"on_each_member's_sign": {"agree": 3, "disagree": 0}, "on_each_pair's_order": {"agree": 3, "disagree": 0}, "mean_difference": -0.00667, "mean_absolute_difference_as_percent_of_the_mean_size": 5.3, "mean_absolute_difference_in_changes_between_members_as_percent_of_their_mean_size": 17.9}, "LDA against r²SCAN+rVV10": {"on_each_member's_sign": {"agree": 3, "disagree": 0}, "on_each_pair's_order": {"agree": 3, "disagree": 0}, "mean_difference": -0.183, "mean_absolute_difference_as_percent_of_the_mean_size": 15.7, "mean_absolute_difference_in_changes_between_members_as_percent_of_their_mean_size": 61.8}, "HSE06 against r²SCAN+rVV10": {"on_each_member's_sign": {"agree": 3, "disagree": 0}, "on_each_pair's_order": {"agree": 3, "disagree": 0}, "mean_difference": -0.01, "mean_absolute_difference_as_percent_of_the_mean_size": 10.4}}}, {"quantity": "the polar phase's d33 with its plane clamped, in pm/V", "methods_and_checks": ["DFT, for one domain at 0 K, from structures that the learned potential PET-MAD proposed. Each functional has its own relaxations. Signs are for an axis along the polarisation, as counted from the fluorite structure. This quantity wasn't checked against measurements in HfO2 or ZrO2."], "members": [{"member": "Al", "r²SCAN+rVV10": -4.39, "r²SCAN": -3.92, "PBEsol": -4.41, "LDA": -3.93, "HSE06": -3.89}, {"member": "Y", "r²SCAN+rVV10": -2.95, "r²SCAN": -2.63, "PBEsol": -2.94, "LDA": -3.15, "HSE06": -2.59}, {"member": "La", "r²SCAN+rVV10": -7.14, "r²SCAN": -7.27, "PBEsol": -8.13, "LDA": -10.2, "HSE06": -8.29}], "agreement": {"margin": 0.05, "all methods": {"on_each_member's_sign": {"agree": 3, "disagree": 0}, "on_each_pair's_order": {"agree": 3, "disagree": 0}}, "r²SCAN against r²SCAN+rVV10": {"on_each_member's_sign": {"agree": 3, "disagree": 0}, "on_each_pair's_order": {"agree": 3, "disagree": 0}, "mean_difference": 0.22, "mean_absolute_difference_as_percent_of_the_mean_size": 6.4, "mean_absolute_difference_in_changes_between_members_as_percent_of_their_mean_size": 14.3}, "PBEsol against r²SCAN+rVV10": {"on_each_member's_sign": {"agree": 3, "disagree": 0}, "on_each_pair's_order": {"agree": 3, "disagree": 0}, "mean_difference": -0.333, "mean_absolute_difference_as_percent_of_the_mean_size": 7.0, "mean_absolute_difference_in_changes_between_members_as_percent_of_their_mean_size": 23.9}, "LDA against r²SCAN+rVV10": {"on_each_member's_sign": {"agree": 3, "disagree": 0}, "on_each_pair's_order": {"agree": 3, "disagree": 0}, "mean_difference": -0.933, "mean_absolute_difference_as_percent_of_the_mean_size": 25.7, "mean_absolute_difference_in_changes_between_members_as_percent_of_their_mean_size": 84.0}, "HSE06 against r²SCAN+rVV10": {"on_each_member's_sign": {"agree": 3, "disagree": 0}, "on_each_pair's_order": {"agree": 3, "disagree": 0}, "mean_difference": -0.0967, "mean_absolute_difference_as_percent_of_the_mean_size": 13.9, "mean_absolute_difference_in_changes_between_members_as_percent_of_their_mean_size": 39.4}}}, {"quantity": "the tetragonal phase's mean static permittivity", "methods_and_checks": ["DFT, for one domain at 0 K, from structures that the learned potential PET-MAD proposed. Each functional has its own relaxations. Against measurements, the static permittivity of stress-free cells in r²SCAN+rVV10 had errors of −31 to +145% (8 values) in HfO2 and its alloys and −11 to +27% (6 values) in ZrO2 and its alloys."], "members": [{"member": "Al", "note": "In every method the tetragonal cell has distorted with the cell's own period, and only 46 to 50% of the Hf and Zr that could have eight bonds keep them. That can halve its permittivity.", "r²SCAN+rVV10": 28.7, "r²SCAN": 29.8, "PBEsol": 31.0, "LDA": 28.9, "HSE06": 29.0}, {"member": "Y", "note": "In r²SCAN and HSE06 the tetragonal cell has distorted with the cell's own period, and only 27 to 53% of the Hf and Zr that could have eight bonds keep them. That can halve its permittivity. The other methods are in a less distorted form.", "r²SCAN+rVV10": 58.1, "r²SCAN": 28.2, "PBEsol": 59.7, "LDA": 42.0, "HSE06": 36.7}, {"member": "La", "note": "In every method the tetragonal cell has distorted with the cell's own period, and only 34 to 50% of the Hf and Zr that could have eight bonds keep them. That can halve its permittivity. In r²SCAN+rVV10 the tetragonal cell would deform if it were wholly free, so its permittivity is only that of a held cell. The other methods weren't tested for that. The tetragonal phase's ions don't respond linearly to fields of ±1 MV/cm in r²SCAN+rVV10, so its linear values may hold only for much smaller ones.", "PBEsol": 41.9, "LDA": 42.9, "HSE06": 32.4}]}, {"quantity": "the monoclinic phase's mean static permittivity", "methods_and_checks": ["DFT, for one domain at 0 K, from structures that the learned potential PET-MAD proposed. Each functional has its own relaxations. Against measurements, the static permittivity of stress-free cells in r²SCAN+rVV10 had errors of −31 to +145% (8 values) in HfO2 and its alloys and −11 to +27% (6 values) in ZrO2 and its alloys."], "members": [{"member": "Al", "r²SCAN+rVV10": 17.1, "r²SCAN": 17.5, "PBEsol": 18.3, "LDA": 17.5, "HSE06": 16.9}, {"member": "Y", "r²SCAN+rVV10": 17.0, "r²SCAN": 17.4, "PBEsol": 18.0, "LDA": 17.2, "HSE06": 16.8}, {"member": "La", "r²SCAN+rVV10": 18.1, "r²SCAN": 18.6, "PBEsol": 19.1, "LDA": 18.2, "HSE06": 17.9}], "agreement": {"margin": 0.2, "all methods": {"on_each_member's_sign": {"agree": 3, "disagree": 0}, "on_each_pair's_order": {"agree": 2, "disagree": 0, "too_close_to_tell": 1}}, "r²SCAN against r²SCAN+rVV10": {"on_each_member's_sign": {"agree": 3, "disagree": 0}, "on_each_pair's_order": {"agree": 2, "disagree": 0, "too_close_to_tell": 1}, "mean_difference": 0.433, "mean_absolute_difference_as_percent_of_the_mean_size": 2.5, "mean_absolute_difference_in_changes_between_members_as_percent_of_their_mean_size": 9.1}, "PBEsol against r²SCAN+rVV10": {"on_each_member's_sign": {"agree": 3, "disagree": 0}, "on_each_pair's_order": {"agree": 2, "disagree": 0, "too_close_to_tell": 1}, "mean_difference": 1.07, "mean_absolute_difference_as_percent_of_the_mean_size": 6.1, "mean_absolute_difference_in_changes_between_members_as_percent_of_their_mean_size": 18.2}, "LDA against r²SCAN+rVV10": {"on_each_member's_sign": {"agree": 3, "disagree": 0}, "on_each_pair's_order": {"agree": 2, "disagree": 0, "too_close_to_tell": 1}, "mean_difference": 0.233, "mean_absolute_difference_as_percent_of_the_mean_size": 1.3, "mean_absolute_difference_in_changes_between_members_as_percent_of_their_mean_size": 27.3}, "HSE06 against r²SCAN+rVV10": {"on_each_member's_sign": {"agree": 3, "disagree": 0}, "on_each_pair's_order": {"agree": 2, "disagree": 0, "too_close_to_tell": 1}, "mean_difference": -0.2, "mean_absolute_difference_as_percent_of_the_mean_size": 1.1, "mean_absolute_difference_in_changes_between_members_as_percent_of_their_mean_size": 0.0}}}]}